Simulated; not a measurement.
{"formula": "HfZr3Sn2N2", "space_group": "P3m1", "property": "plasma frequency and Fermi velocity", "method": {"name": "r²SCAN", "program": "The DFT code and BoltzTraP2 26.3.1", "known_error": "In our tests on 28 metals, its plasma frequencies missed the measured ones by 13% in the median and were mostly too high, most of all in the magnets Fe and FeSn, at 1.7 and 2.6 times the measured."}, "notes": ["BoltzTraP2 interpolated the bands from 182 irreducible k-points. The sums over the Fermi surface are at 300 K, without spin–orbit coupling. The plasma frequency is Drude's, unscreened. All electrons are taken to have one mean free path λ, which isn't calculated. Correlations that make electrons heavier are left out."], "values": {"plasma_frequency_eV": 5.4, "rms_fermi_velocity_1e5_m_per_s": 6.68, "resistivity_times_mean_free_path_1e-16_ohm_m2": 12.2, "lowest_plasma_frequency_eV": 3.37, "highest_plasma_frequency_eV": 6.17, "resistivity_times_mean_free_path_along_best_axis_1e-16_ohm_m2": 9.44, "resistivity_times_mean_free_path_along_worst_axis_1e-16_ohm_m2": 29.4}, "structure": {"cell": {"a": 3.293, "c": 14.593}, "sites": [["Hf", "1a", 0, 0, 0], ["Zr", "1a", 0, 0, 0.3268], ["Zr", "1b", "1/3", "2/3", 0.4992], ["Zr", "1b", "1/3", "2/3", 0.8291], ["Sn", "1a", 0, 0, 0.6643], ["Sn", "1b", "1/3", "2/3", 0.1622], ["N", "1c", "2/3", "1/3", 0.4131], ["N", "1c", "2/3", "1/3", 0.9195]], "relaxed_in": "r²SCAN", "starting_structure": "a calculated one from the Open Quantum Materials Database"}, "ground_state": {"method": "r²SCAN", "program": "dft", "energy_above_hull_meV_per_atom": 92, "magnetic_order": "none"}, "notes_on_the_results": {"notes": ["The plasma frequency is 6.17 eV in the ab plane and 3.37 along c, with a root mean square of 5.40. On their own k-mesh, these sums have 0.43 states per eV and atom at the Fermi level.", "The resistivity times λ is 9.44 × 10⁻¹⁶ Ω m² in the ab plane and 29.4 along c, with a harmonic mean of 12.2."]}, "run_times": {"this_property": ["r²SCAN single point with band energies (8 atoms, 432 k-points, bands at 88 k-points): 20 s on 4 vCPUs (AMD EPYC).", "r²SCAN single point with band energies, 2 runs (8 atoms, 432 k-points): 9 s (bands at 182 k-points) and 46 s (bands at 320 k-points) on 16 vCPUs.", "BoltzTraP2, band interpolation and Boltzmann transport, 2 runs (8 atoms, 7 bands): 10 s (182 irreducible k-points) and 11 s (88 irreducible k-points) on 4 vCPUs (Intel Xeon).", "Together these used 17 vCPU-minutes."]}}